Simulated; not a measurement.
{"formula": "YVO4", "space_group": "I4_1/amd", "property": "core-level binding energy in X-ray photoemission", "of": {"line": "V 2p3/2"}, "method": {"name": "HSE06 without the valence electrons' spin–orbit coupling, with a core electron taken out of one atom in a supercell of 48 atoms, and the valence electrons relaxed (ΔSCF)", "program": "dft", "known_error": "In our tests without moments, this calculation in HSE06 put 15 measured lines of elements past Ti too low by 0.4 to 2.8 eV, so only differences between one element's crystals should be set against measurements."}, "notes": ["The hole leaves the supercell charged. The DFT code adds 0.61 eV for its periodic images, with the electrons' permittivity of 3.7 to 4.5 that it gives in r²SCAN.", "Counted from the valence band's top, an energy tells as much of that top as of the atom's charge, and a spectrum that is counted from the Fermi level would lie higher.", "The energies are the calculation's own, with no measured line to set their scale. In the supercell, the DFT code's search for a lower state of the electrons was off. Satellites, vibrations and surfaces are left out.", "The remaining notes are on the crystal's structure and ground state.", "In our tests on thirteen oxides of pentavalent V, the gap in r²SCAN was from 13% narrower than the measured one to 30% wider, and more often wider."], "caution": "The crystal's structure or ground state is in some doubt; see the notes after the results.", "structure": {"origin_choice": 2, "cell": {"a": 7.129, "c": 6.284}, "sites": [["Y", "4a", 0, 0.75, 0.125], ["V", "4b", 0, 0.25, 0.375], ["O", "16h", 0, 0.066, 0.2014]], "relaxed_in": "r²SCAN", "starting_structure": "a measured one from the Crystallography Open Database"}, "values": {"binding_energy_from_the_valence_band_top_eV": 514.0, "counted_from": "the valence band's top"}, "ground_state": {"method": "r²SCAN", "program": "dft", "energy_above_hull_meV_per_atom": 0, "magnetic_order": "none"}, "notes_on_the_results": {"notes": ["The same calculation in plain r²SCAN gives 517.10 eV. Part of that difference is the core's own, and alike in all of the element's crystals.", "The remaining notes are on the crystal's structure and ground state.", "Only estimates put some other structures of this formula higher, so one may still be lower. They rest on stored DFT results in the DFT code's r²SCAN and the DFT code's r²SCAN+rVV10, shifted by a fit to the scale of the DFT code's r²SCAN. Only the shift depends on structures that a learned potential relaxed."]}, "run_times": {"this_property": ["HSE06 single point (12 atoms, 32 k-points): 9 s on 16 vCPUs (AMD EPYC).", "r²SCAN DFPT permittivity and Born charges with their ground state (12 atoms, 4×4×4 k-mesh, 4×4×4 k-mesh for the density and further k-points of its own for the field's response): 7 s on 4 vCPUs (AMD EPYC).", "pydefect, image-charge correction: 2 s on 4 vCPUs (AMD EPYC).", "HSE06 ΔSCF core-level binding energy from a ground state and a spin-polarised core-hole run (48 atoms, 2×2×2 k-mesh): 11 min on 16 vCPUs (AMD EPYC).", "r²SCAN single point (12 atoms, 32 k-points): 4 s on 4 vCPUs (AMD EPYC).", "r²SCAN ΔSCF core-level binding energy from a ground state and a spin-polarised core-hole run (48 atoms, 2×2×2 k-mesh): 22 s on 16 vCPUs (AMD EPYC).", "Together these used 3.2 vCPU-hours."]}}